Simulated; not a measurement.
{"formula": "TlPbYBr6", "space_group": "P-31c", "property": "orbital make-up of the electronic states", "method": {"name": "r²SCAN+rVV10, with Löwdin's projections of the states", "program": "our DFT code", "known_error": "In our tests on 61 crystals, our DFT code and VASP agreed within 0.05 eV on a centre and 1 point on a share nine times in ten, but another choice of orbitals often changes a share by 10 to 60% of itself, and typically moves a centre by 0.1 eV, or by 0.3 for an early metal's d and 0.7 for a metal's p."}, "notes": ["Our DFT code projects the states on free atoms' orbitals, made orthogonal by Löwdin's method, and our own script averages over energy, so counts and shares are approximate.", "A shell's centre is the mean energy of the middle 80% of its filled states, over all its element's atoms, and its marks are the means around their 10% and 90% points. Its count includes its share of the bonds, so a formally empty shell has one too.", "Energies are from the valence-band top, and states are counted down to −17 eV. A shell may have gaps between its marks, so its centre is a mean and needn't be a level. Weight in a distant band can pull a mark far out, and the centre too.", "The shares of the highest filled and the lowest empty state are means over any states that are degenerate with them. Those within 0.3 eV can differ, since a flatter band nearby can outweigh that state.", "The rest of the states lies in shells that aren't named, such as most elements' outer s, or in no orbital, as between the atoms. Most metals' empty p shells aren't projected on, so their neighbours' counts and shares take in part of that weight.", "The d shell of Y is wide enough to take in part of the neighbours' states, so its weight in the filled states can be too high.", "These states are calculated without spin–orbit coupling, which would split Br 4p, Pb 6p and Tl 6p.", "The remaining notes are on the crystal's structure and ground state.", "The gap of a halide in r²SCAN+rVV10 is typically 25 to 35% too narrow, by our tests.", "With spin–orbit coupling a gap in r²SCAN+rVV10 is usually too narrow, so it needn't be nearer the real one than the gap without."], "values": {"filled_shells": {"Tl 6s": {"electrons_per_atom": 2.0, "centre_eV": -3.42, "lower_mark_eV": -4.6, "upper_mark_eV": -0.5}, "Tl 6p": {"electrons_per_atom": 0.8, "centre_eV": null, "lower_mark_eV": null, "upper_mark_eV": -1.5}, "Pb 6s": {"electrons_per_atom": 2.0, "centre_eV": -6.48, "lower_mark_eV": -7.7, "upper_mark_eV": -0.6}, "Pb 6p": {"electrons_per_atom": 1.3, "centre_eV": null, "lower_mark_eV": null, "upper_mark_eV": -1.8}, "Y 4d": {"electrons_per_atom": 1.7, "centre_eV": null, "lower_mark_eV": null, "upper_mark_eV": -1.2}, "Br 4p": {"electrons_per_atom": 5.4, "centre_eV": -1.85, "lower_mark_eV": -3.1, "upper_mark_eV": -0.8}}, "shares_within_0.3_eV_of_the_valence_band_top_percent": {"Br 4p": 70, "Tl 6s": 16, "Pb 6s": 9, "Y 4d": 3, "Pb 6p": 1, "the rest": 1}, "shares_within_0.3_eV_of_the_conduction_band_bottom_percent": {"Y 4d": 45, "Pb 6p": 24, "Tl 6p": 17, "Br 4p": 7, "the rest": 8}, "shares_of_the_highest_filled_state_percent": {"Br 4p": 70, "Tl 6s": 16, "Pb 6s": 11, "Y 4d": 2, "the rest": 1}, "shares_of_the_lowest_empty_state_percent": {"Y 4d": 28, "Tl 6p": 28, "Pb 6p": 26, "Br 4p": 7, "the rest": 12}}, "structure": {"cell": {"a": 7.558, "c": 13.438}, "sites": [["Tl", "2b", 0, 0, 0], ["Pb", "2c", "1/3", "2/3", 0.25], ["Y", "2d", "2/3", "1/3", 0.25], ["Br", "12i", 0.022, 0.3781, 0.6283]], "relaxed_in": "r²SCAN+rVV10", "starting_structure": "a calculated one from the Alexandria database"}, "ground_state": {"method": "r²SCAN+rVV10", "program": "our DFT code", "energy_above_hull_meV_per_atom": 37, "magnetic_order": "none"}, "notes_on_the_results": {"notes": ["Part of Tl 6p lies far down, among the s bands, which pull its lower mark down to −14.1 eV, and can pull its centre too, which comes out at −4.43 eV, so neither is given as a value.", "Part of Pb 6p lies far down, among the s bands, which pull its lower mark down to −14.1 eV, and can pull its centre too, which comes out at −3.85 eV, so neither is given as a value.", "Part of Y 4d lies far down, among the s bands, which pull its lower mark down to −13.3 eV, and can pull its centre too, which comes out at −3.32 eV, so neither is given as a value."]}, "run_times": {"this_property": ["Our DFT code, r²SCAN+rVV10 single point with density of states (18 atoms, 48 k-points, 405-point k-mesh for the density of states): 59 s on 16 vCPUs (Intel Xeon)."]}}